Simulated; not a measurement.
{"formula": "RbInCrCl6", "space_group": "C2", "property": "band gap", "method": {"name": "HSE06, without phonons or spin–orbit coupling", "program": "dft", "known_error": "In our tests on 44 magnetic insulators of 3d metals, HSE06 missed the measured gap, mostly an edge of absorption, by 0.7 eV on average, and was usually too wide."}, "notes": ["Whether the gap is direct is judged in the zone of the magnetic cell, which is twice as large as the crystal's primitive cell and folds its bands.", "Excitations within a partly filled d shell can absorb light far below this gap.", "HSE06 with spin–orbit coupling isn't set up here for magnets.", "Spin–orbit coupling, which is left out, may change this gap.", "The remaining notes are on the crystal's structure and ground state.", "r²SCAN+U+rVV10 can choose the wrong magnetic order, or give one to a crystal that really has none."], "structure": {"cell": {"a": 6.727, "b": 10.978, "c": 7.2, "beta": 93.04}, "sites": [["Rb", "2a", 0, 0, 0], ["In", "2b", 0, 0.3404, 0.5], ["Cr", "2b", 0, 0.6806, 0.5], ["Cl", "4c", 0.1287, 0.5203, 0.6991], ["Cl", "4c", 0.1767, 0.2003, 0.7201], ["Cl", "4c", 0.1836, 0.832, 0.6835]], "relaxed_in": "r²SCAN+U+rVV10 (U = 1 eV on Cr)", "starting_structure": "a calculated one from the Alexandria database"}, "values": {"band_gap_eV": 3.02, "gap_type": "direct", "least_direct_gap_eV": 3.02, "band_gap_with_spin_orbit_eV": null, "sizes_of_the_largest_moments_within_atomic_spheres_μB": {"Cr": 3.46}}, "ground_state": {"method": "r²SCAN+U+rVV10", "program": "dft", "energy_above_hull_meV_per_atom": 21, "band_gap_eV": 1.69, "magnetic_order": "antiferromagnetic"}, "run_times": {"this_property": ["HSE06 single point with band energies (18 atoms, 18 k-points, bands at 5 k-points, spin-polarised): 84 s on 16 vCPUs (Intel Xeon)."]}}